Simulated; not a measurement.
{"material": "amorphous SiO₂/largely crystalline HfO₂ with an oxide layer of 50% Ag and 50% V", "family": "dipole layers between amorphous silica and largely crystalline hafnia", "design": {"dopant": "Ag", "codopant": "V", "share": 50}, "added_cations_1e14_per_cm2": {"Ag": 3.63, "V": 3.63}, "method": "Learned potentials made this structure. NEP89 quenched the two films, and PET-MAD relaxed them, and then, with every mass set to 25 u, melted the middle of the stack at 5000 K, held it at 3200 K for 4.5 ps, cooled it to 1400 K in 9 ps and then to 100 K, and relaxed it. r²SCAN at 500 eV (PAW, Γ point, dipole correction) then relaxed it for up to 12 steps, towards 0.12 eV/Å. Atoms tagged 0 stayed where the potentials put them, and those tagged 2 moved as one body. The undoped stacks' and crystalline oxides' values were calculated beforehand in the DFT code, with the same PAW files. A threshold shift is the vacuum step of a blank, which is the same stack with a layer of HfO₂, less this stack's.", "check_against_measurements": "This method missed its check: for six elements, differences between mean shifts were 0.32 V off, where 0.25 was allowed and predicting no change gives 0.44. That supports a large change's direction, and not its size. The other quantities are unchecked. No measured shift was compared for Ag. No measured shift was compared for V.", "limits": "There is no silicon channel, gate metal or fixed charge, and the layer was put at the interface by hand. The potentials have no explicit long-range electrostatics. PET-MAD's energies favour large dipoles more than r²SCAN's do, so it probably exaggerates differences between layers. The slab's free faces can set its gap. The melt's height is fixed by an assumed volume for each oxide, which the added thickness mostly repeats.", "note": "This is one small glass. Its step scatters from glass to glass by 0.6 to 1.2 V, depending on the layer, so only the mean of many is a prediction. A state's shares are as the DFT code divides it among the atoms, and another division would give other shares.", "zero_of_the_shifts": "The blank only adds HfO₂ to HfO₂, which should shift nothing, yet its vacuum step lies 0.26 ± 0.05 V from that of the stack with no layer, for an unknown cause. So the zero of these shifts is unsure by about that much, and those from the blank were mostly more negative than the measured ones.", "threshold_shift_of_all_cells_V": {"mean": -0.588, "standard_error": 0.077, "cells": 123, "mean_from_the_stack_with_no_layer": -0.32}, "r2SCAN": {"vacuum_step_hafnia_less_silica_eV": -0.621, "slab_gap_eV": 1.818, "highest_filled_state_shares": {"O": 0.46, "Si": 0.0, "Hf": 0.03, "Ag": 0.48, "V": 0.03}, "lowest_empty_state_shares": {"O": 0.26, "Si": 0.0, "Hf": 0.02, "Ag": 0.02, "V": 0.7}, "threshold_shift_V": -0.904, "largest_force_left_eV_per_angstrom": 0.098, "dopants": {"Ag": {"effective_coordination_number": 3.33, "oxygen_bond_angstrom": 2.295, "share_of_its_oxygens_on_Si": 0.15, "share_of_its_oxygens_on_Hf": 0.77}, "V": {"effective_coordination_number": 3.88, "oxygen_bond_angstrom": 1.72, "share_of_its_oxygens_on_Si": 0.07, "share_of_its_oxygens_on_Hf": 0.73}}, "Si_O_Si_bridges": 46, "oxygens_on_one_Si": 4, "O_O_bonds": 0}, "structure_from_the_learned_potentials": {"cell_angstrom": [10.5, 10.5, 29.0], "elements": "O Si Si O O O Si O O O O Si O Si Si O Si Si O O O Si Si O O O O O O O O O Si O O O Si Si O O O Si O O O O Si O Si O Si O O O O Si O O Si Si O O Si Si O O Si O Si O O O Hf O O Hf O O Hf O O O Hf Hf Hf O O Hf O O Hf O O Hf O O O Hf O O O O O O Hf Hf O O O O O O O O O O O Hf Hf O O O O O O Hf Hf O O Hf O O Hf Hf Hf O O O O Hf O Hf Hf Hf Ag V Ag V Ag O V O O O O O O O V Ag O O O O", "tags": "11011110011110101111101110110111100101000000001100000110011111001001000012212211222112212211122211111112211121121222122111212212221122222111122111111111111111111111", "positions_angstrom": [[1.603, 4.362, 12.074], [2.291, 8.539, 9.175], [0.545, 3.571, 8.729], [0.755, 1.985, 12.194], [10.163, 4.444, 9.821], [8.72, 2.8, 11.477], [4.689, 1.861, 11.365], [4.433, 6.752, 5.142], [5.133, 9.379, 5.638], [10.113, 1.007, 10.169], [4.842, 5.453, 9.375], [9.522, 5.689, 10.686], [8.966, 0.476, 12.508], [8.955, 9.348, 6.778], [8.463, 9.482, 12.009], [5.259, 4.156, 5.198], [1.359, 5.904, 12.36], [2.633, 8.334, 12.139], [5.552, 9.598, 10.245], [4.43, 1.422, 9.835], [6.626, 5.557, 14.515], [8.358, 6.497, 8.032], [5.446, 9.618, 11.868], [6.075, 2.673, 11.403], [3.328, 2.565, 11.843], [4.256, 7.725, 7.579], [8.832, 6.629, 9.561], [0.315, 6.466, 11.275], [6.817, 6.023, 7.956], [4.914, 0.59, 12.353], [2.733, 6.721, 12.167], [8.452, 9.526, 10.366], [4.697, 10.474, 9.174], [9.848, 2.943, 7.754], [9.446, 10.3, 7.992], [1.758, 8.896, 13.404], [4.066, 5.213, 5.576], [1.82, 2.941, 11.39], [5.896, 3.523, 7.608], [5.955, 1.586, 5.682], [10.474, 4.151, 5.465], [6.244, 3.152, 6.062], [1.408, 8.662, 7.815], [2.59, 8.597, 5.574], [10.284, 9.016, 5.853], [8.441, 7.936, 7.352], [7.427, 2.725, 10.502], [1.612, 2.859, 9.754], [6.064, 0.06, 6.296], [7.864, 3.404, 5.876], [1.165, 8.214, 6.282], [2.559, 4.74, 5.128], [1.379, 4.453, 7.631], [7.648, 1.418, 9.51], [4.21, 8.696, 12.326], [1.242, 4.994, 6.08], [0.971, 6.608, 6.111], [2.668, 6.926, 9.252], [9.782, 1.578, 11.662], [8.869, 0.288, 9.426], [6.895, 9.256, 12.469], [7.232, 4.114, 9.69], [9.262, 3.897, 6.54], [3.867, 6.323, 8.369], [3.306, 9.759, 8.9], [5.434, 0.229, 7.796], [4.122, 8.143, 5.981], [1.919, 8.832, 10.746], [6.134, 4.733, 8.669], [9.126, 5.378, 7.182], [7.634, 10.082, 6.139], [3.843, 5.244, 7.175], [3.666, 7.358, 18.137], [5.512, 7.688, 22.055], [5.511, 10.411, 21.862], [10.477, 8.148, 14.417], [9.011, 7.687, 22.054], [7.263, 5.201, 23.817], [7.434, 7.466, 18.312], [7.184, 1.136, 20.155], [9.014, 10.411, 21.862], [0.261, 2.761, 23.866], [9.011, 3.908, 23.443], [9.299, 5.054, 19.741], [5.689, 4.863, 16.126], [3.76, 5.202, 23.817], [9.01, 2.437, 22.054], [5.39, 2.076, 19.47], [3.761, 8.01, 23.869], [7.261, 2.76, 23.872], [0.52, 7.604, 18.405], [7.475, 8.668, 16.748], [8.996, 4.263, 14.428], [9.013, 9.158, 23.445], [0.262, 8.01, 23.868], [0.262, 10.452, 23.819], [5.217, 0.534, 17.974], [8.909, 0.046, 19.766], [5.477, 7.426, 18.818], [0.878, 6.23, 13.877], [7.42, 6.199, 20.19], [8.018, 8.861, 19.53], [9.683, 9.926, 15.115], [0.26, 5.202, 23.817], [2.012, 3.908, 23.443], [8.025, 10.359, 16.048], [3.717, 6.283, 20.162], [6.602, 5.497, 17.701], [7.261, 10.45, 23.819], [3.654, 1.142, 20.209], [8.878, 0.771, 17.767], [9.013, 5.161, 21.859], [0.255, 1.08, 20.256], [2.012, 10.41, 21.862], [5.512, 5.162, 21.861], [5.512, 2.437, 22.056], [3.956, 1.184, 15.645], [5.512, 3.908, 23.444], [7.261, 6.573, 22.343], [8.661, 3.68, 18.273], [5.514, 2.954, 17.142], [0.275, 6.471, 20.227], [2.012, 2.436, 22.054], [8.539, 5.511, 11.991], [3.762, 2.761, 23.87], [3.761, 1.321, 22.345], [1.88, 10.486, 19.756], [7.262, 8.009, 23.871], [2.011, 5.162, 21.86], [2.012, 9.158, 23.444], [6.548, 3.618, 19.806], [2.406, 8.596, 19.097], [0.261, 6.572, 22.342], [5.512, 9.158, 23.445], [0.26, 1.322, 22.344], [2.011, 7.688, 22.052], [3.761, 10.452, 23.82], [0.093, 9.452, 19.02], [0.446, 3.931, 19.675], [2.211, 4.795, 19.786], [0.643, 7.832, 16.402], [7.261, 1.322, 22.345], [3.761, 6.573, 22.343], [5.598, 5.304, 19.719], [2.797, 0.207, 14.082], [3.871, 0.12, 17.039], [2.519, 6.157, 15.252], [5.74, 1.942, 15.684], [10.426, 5.189, 16.203], [4.166, 6.02, 16.543], [8.252, 5.55, 13.819], [5.521, 3.131, 14.598], [9.283, 6.452, 18.171], [3.858, 8.952, 16.765], [9.448, 8.457, 12.688], [6.316, 0.354, 15.131], [8.924, 6.872, 14.695], [7.735, 2.14, 15.97], [8.995, 2.495, 17.158], [0.798, 0.326, 16.318], [3.972, 3.8, 19.425], [10.47, 2.769, 16.497], [2.4, 0.601, 17.816], [1.997, 6.06, 18.192]]}, "structure_after_r2SCAN": {"cell_angstrom": [10.5, 10.5, 29.0], "elements": "O Si Si O O O Si O O O O Si O Si Si O Si Si O O O Si Si O O O O O O O O O Si O O O Si Si O O O Si O O O O Si O Si O Si O O O O Si O O Si Si O O Si Si O O Si O Si O O O Hf O O Hf O O Hf O O O Hf Hf Hf O O Hf O O Hf O O Hf O O O Hf O O O O O O Hf Hf O O O O O O O O O O O Hf Hf O O O O O O Hf Hf O O Hf O O Hf Hf Hf O O O O Hf O Hf Hf Hf Ag V Ag V Ag O V O O O O O O O V Ag O O O O", "tags": "11011110011110101111101110110111100101000000001100000110011111001001000012212211222112212211122211111112211121121222122111212212221122222111122111111111111111111111", "positions_angstrom": [[1.66, 4.286, 12.003], [2.3, 8.532, 9.158], [0.545, 3.571, 8.729], [0.734, 1.934, 12.187], [10.154, 4.407, 9.813], [8.691, 2.756, 11.496], [4.706, 1.811, 11.359], [4.433, 6.752, 5.142], [5.133, 9.379, 5.638], [10.094, 0.995, 10.162], [4.843, 5.455, 9.374], [9.564, 5.684, 10.643], [8.959, 0.394, 12.471], [8.955, 9.348, 6.778], [8.483, 9.401, 11.936], [5.259, 4.156, 5.198], [1.426, 5.828, 12.25], [2.687, 8.254, 12.092], [5.55, 9.54, 10.203], [4.439, 1.39, 9.83], [6.632, 5.424, 14.29], [8.358, 6.497, 8.032], [5.486, 9.548, 11.83], [6.044, 2.695, 11.373], [3.3, 2.419, 11.853], [4.256, 7.725, 7.579], [8.858, 6.632, 9.547], [0.396, 6.423, 11.177], [6.817, 6.023, 7.956], [5.004, 0.534, 12.309], [2.805, 6.641, 12.083], [8.442, 9.501, 10.302], [4.697, 10.449, 9.163], [9.848, 2.943, 7.754], [9.446, 10.3, 7.992], [1.786, 8.773, 13.343], [4.066, 5.213, 5.576], [1.818, 2.846, 11.359], [5.896, 3.523, 7.608], [5.955, 1.586, 5.682], [10.474, 4.151, 5.465], [6.244, 3.152, 6.062], [1.408, 8.662, 7.815], [2.59, 8.597, 5.574], [10.284, 9.016, 5.853], [8.441, 7.936, 7.352], [7.412, 2.721, 10.498], [1.6, 2.804, 9.728], [6.064, 0.06, 6.296], [7.864, 3.404, 5.876], [1.165, 8.214, 6.282], [2.559, 4.74, 5.128], [1.379, 4.453, 7.631], [7.633, 1.415, 9.505], [4.247, 8.643, 12.308], [1.242, 4.994, 6.08], [0.971, 6.608, 6.111], [2.655, 6.913, 9.232], [9.755, 1.536, 11.662], [8.853, 0.288, 9.41], [6.928, 9.137, 12.405], [7.24, 4.11, 9.681], [9.262, 3.897, 6.54], [3.867, 6.323, 8.369], [3.298, 9.761, 8.873], [5.434, 0.229, 7.796], [4.122, 8.143, 5.981], [1.963, 8.813, 10.734], [6.134, 4.733, 8.669], [9.126, 5.378, 7.182], [7.634, 10.082, 6.139], [3.843, 5.244, 7.175], [3.742, 7.159, 17.911], [5.602, 7.424, 21.791], [5.6, 10.147, 21.597], [10.51, 8.011, 14.284], [9.101, 7.423, 21.789], [7.353, 4.938, 23.552], [7.516, 7.232, 18.066], [7.274, 0.887, 19.898], [9.104, 10.147, 21.598], [0.35, 2.497, 23.602], [9.101, 3.645, 23.179], [9.377, 4.814, 19.477], [5.739, 4.648, 15.894], [3.85, 4.938, 23.552], [9.099, 2.173, 21.789], [5.5, 1.817, 19.236], [3.85, 7.746, 23.604], [7.351, 2.496, 23.608], [0.588, 7.39, 18.197], [7.512, 8.443, 16.51], [9.022, 4.151, 14.365], [9.102, 8.894, 23.181], [0.352, 7.746, 23.604], [0.352, 10.188, 23.555], [5.343, 0.305, 17.705], [9.003, -0.189, 19.508], [5.562, 7.182, 18.562], [0.904, 6.107, 13.756], [7.506, 5.946, 19.922], [8.152, 8.602, 19.28], [9.718, 9.774, 14.96], [0.35, 4.938, 23.552], [2.102, 3.644, 23.179], [8.034, 10.149, 15.855], [3.794, 6.048, 19.896], [6.7, 5.267, 17.427], [7.351, 10.187, 23.555], [3.752, 0.898, 19.953], [8.895, 0.581, 17.533], [9.103, 4.898, 21.595], [0.346, 0.851, 19.995], [2.102, 10.146, 21.598], [5.602, 4.898, 21.596], [5.602, 2.173, 21.792], [4.029, 1.024, 15.426], [5.602, 3.644, 23.179], [7.351, 6.309, 22.079], [8.769, 3.476, 17.965], [5.602, 2.741, 16.878], [0.35, 6.227, 19.973], [2.102, 2.172, 21.79], [8.595, 5.457, 11.927], [3.851, 2.497, 23.605], [3.851, 1.058, 22.08], [1.981, 10.274, 19.508], [7.352, 7.746, 23.606], [2.1, 4.898, 21.596], [2.101, 8.894, 23.18], [6.644, 3.378, 19.515], [2.489, 8.387, 18.878], [0.35, 6.308, 22.078], [5.602, 8.894, 23.181], [0.35, 1.058, 22.079], [2.101, 7.424, 21.788], [3.851, 10.188, 23.556], [0.193, 9.271, 18.72], [0.533, 3.712, 19.38], [2.299, 4.558, 19.518], [0.706, 7.675, 16.208], [7.35, 1.058, 22.081], [3.851, 6.309, 22.078], [5.679, 5.056, 19.455], [2.72, 0.168, 13.932], [3.971, -0.084, 16.787], [2.554, 5.907, 15.098], [5.821, 1.76, 15.41], [10.562, 4.9, 16.048], [4.22, 5.775, 16.347], [8.281, 5.44, 13.725], [5.598, 2.953, 14.32], [9.368, 6.222, 17.912], [3.901, 8.743, 16.51], [9.484, 8.353, 12.545], [6.354, 0.157, 14.894], [8.932, 6.767, 14.577], [7.809, 1.95, 15.678], [9.073, 2.275, 16.862], [0.868, 0.049, 16.193], [4.055, 3.56, 19.164], [10.573, 2.449, 16.215], [2.52, 0.41, 17.581], [2.068, 5.86, 17.945]]}, "run_times": ["melt and quench of 2 cells with the learned potential PET-MAD, 64 runs (164 atoms): 2,254 to 5,257 s each on 4 vCPUs (AMD EPYC, Intel Xeon).", "r²SCAN relaxation, 126 runs (164 atoms): 85 to 1,202 s each on 16 vCPUs (AMD EPYC, Intel Xeon).", "HSE06 single point, 4 runs (164 atoms): 884 to 1,703 s each on 16 vCPUs (Intel Xeon)."]}